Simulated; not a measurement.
{"formula": "YAgNpS4", "space_group": "Imma", "property": "band gap", "method": {"name": "HSE06, without phonons or spin–orbit coupling", "program": "dft", "known_error": "We have no test on such magnets, and in our tests on four magnetic dioxides of actinides HSE06 missed the measured gap by 0.3 eV on average."}, "notes": ["Whether the gap is direct is judged in the zone of the magnetic cell, which is twice as large as the crystal's primitive cell and folds its bands.", "HSE06 with spin–orbit coupling isn't set up here for magnets.", "Spin–orbit coupling, which is left out, splits a partly filled f shell, and may change this gap markedly.", "The remaining notes are on the crystal's structure and ground state.", "A partly filled 5f shell has several states in r²SCAN, and a calculation can end in one that is up to 0.1 eV per atom above the lowest, with another gap and another ranking of the magnetic orders.", "The ground state's moments on neptunium are the spins alone, without the orbital moments that spin–orbit coupling brings. The real moments on neptunium, and their order, may be quite different, or they may vanish.", "r²SCAN puts the filled 5f levels of neptunium too high and the empty ones too low, so the real gap may be much wider than r²SCAN's.", "r²SCAN+rVV10 can choose the wrong magnetic order, or give one to a crystal that really has none."], "caution": "Some of these results are doubtful; see the notes after them.", "structure": {"cell": {"a": 7.851, "b": 8.039, "c": 11.134}, "sites": [["Ag", "4e", 0, 0.25, 0.632], ["Y", "4c", 0.25, 0.25, 0.25], ["Np", "4a", 0, 0, 0], ["S", "8h", 0, 0.0153, 0.2403], ["S", "8i", 0.2332, 0.25, 0.0044]], "relaxed_in": "r²SCAN+rVV10", "starting_structure": "a calculated one from the Alexandria database"}, "values": {"band_gap_eV": 2.39, "gap_type": "indirect, but nearly direct", "least_direct_gap_eV": 2.4, "band_gap_with_spin_orbit_eV": null}, "ground_state": {"method": "r²SCAN+rVV10", "program": "dft", "energy_above_hull_meV_per_atom": 46, "band_gap_eV": 1.06, "magnetic_order": "antiferromagnetic", "kind_of_order_is_decided_in_this_method": false}, "notes_on_the_results": {"notes": ["HSE06's state is the lower of two that were found with the d or f orbitals filled differently, by 6 meV per atom.", "The remaining notes are on the crystal's structure and ground state.", "The magnetic order is undecided, since the states that were compared may fill their orbitals differently.", "An earlier run with moments ended about 13 meV per atom below the ground state that is given, in a state of the electrons that the final runs didn't find again. So the crystal's energy is probably too high by about that, and the differences between its magnetic orders are in doubt."]}, "run_times": {"this_property": ["HSE06 single point with band energies, 2 runs (28 atoms, 18 k-points, bands at 6 k-points, spin-polarised): 11 to 15 min each on 32 vCPUs (Intel Xeon).", "PBEsol+U single point, 2 runs (28 atoms, 4 k-points, spin-polarised): 51 to 85 s each on 4 vCPUs (Intel Xeon).", "PBEsol+U search for the lowest filling of the orbitals (28 atoms, 4 k-points, spin-polarised, light settings): 4.0 min on 4 vCPUs (Intel Xeon).", "Together these used 15 vCPU-hours."]}}